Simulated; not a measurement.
{"formula": "ZnBeTe2", "space_group": "Pmn2_1", "property": "point defect", "of": {"defect": "Li on Zn's site"}, "method": {"name": "r²SCAN+rVV10 supercell at one k-point, searched from several starting structures in PBEsol, corrected for its size, and set against HSE06's band edges", "program": "VASP 6.6.1, with our DFT code for the band edges and the permittivity, and pydefect 0.10.1 for the correction", "known_error": "Twenty-four acceptors' levels were 0.26 eV from measured ones on average, and mostly too deep; formation energies were 0.5 eV off for Schottky and Frenkel pairs, nearly all in halides, and a like calculation of neutral oxygen vacancies was 0.8 eV off."}, "notes": ["Charges from +1 to −1 were calculated, in a supercell of 48 atoms whose images lie 9.9 Å apart. There, at one mean-value k-point, away from Γ, VASP relaxed eight defect structures with PBEsol, and then, with r²SCAN+rVV10, the best at each charge that the defect held. A relaxation stops, often at its first step in the second functional, once it is predicted to gain under 4 meV more in the first or 8 meV in the second, and that gain is counted. One that runs out of steps may have up to 50 meV left. The size correction (after Kumagai and Oba) uses a static permittivity of 9.0 to 9.3 by axis.", "The remaining notes are on the crystal's structure and ground state.", "The gap in r²SCAN+rVV10 is typically 20 to 30% too narrow, by our tests.", "With spin–orbit coupling a gap in r²SCAN+rVV10 is usually too narrow, so it needn't be nearer the real one than the gap without."], "caution": "Some of these results are doubtful; see the notes after them.", "values": {"host_band_gap_eV": 2.57, "stable_charges": [0, -1], "transition_levels": [{"charges": "0/-1", "above_valence_band_eV": 0.06, "below_conduction_band_eV": 2.51, "kind": "shallow acceptor"}], "formation_energy_with_fermi_level_at_valence_band_top_eV": {"0": 0.81, "-1": 0.88}, "formation_energy_with_fermi_level_in_mid_gap_eV": -0.41, "growth_for_these_energies": {"favours_the_defect": "most", "chemical_potentials_from_elements_at_0_K_eV": {"Li": -1.77, "Zn": -1.07}, "in_equilibrium_with": ["the phases into which the crystal would decompose, in its place", "elemental Te", "solid ZnTe from the Materials Project", "solid Li₂Te from the Materials Project"]}}, "structure": {"cell": {"a": 4.121, "b": 7.19, "c": 6.796}, "sites": [["Zn", "2a", 0, 0.0901, 0], ["Be", "2a", 0, 0.4222, 0.4972], ["Te", "2a", 0, 0.1013, 0.3837], ["Te", "2a", 0, 0.4316, 0.8623]], "relaxed_in": "r²SCAN+rVV10", "starting_structure": "a calculated one from the Alexandria database"}, "ground_state": {"method": "r²SCAN+rVV10", "program": "our DFT code", "energy_above_hull_meV_per_atom": 24, "magnetic_order": "none"}, "notes_on_the_results": {"notes": ["Aligned by the mean electrostatic potential, HSE06's valence-band top lies 0.27 eV below r²SCAN+rVV10's, and its conduction-band bottom 0.21 eV above r²SCAN+rVV10's, whose gap is 2.10 eV with the supercell's settings. These values leave out spin–orbit coupling, which narrows the ground state's gap by 0.25 eV. Unless it is said below, a deep level stays put while those edges move, so its depth changes by that edge's shift.", "The level (0/−1) is shallow: no deeper state of its hole was found by a search that began in PBEsol, and a hydrogen-like model with a calculated band mass of 0.4 free-electron masses binds it by roughly 0.064 eV.", "At a charge of −1, it has 4 Te at 2.62 Å, where Zn had 4 Te at 2.60 to 2.63 Å.", "These energies put the crystal 24 meV per atom above its competing phases of other formulas, which is within the functional's error, so it is taken as level with them, which narrows the chemical potentials' range or fixes them.", "With the Fermi level less than 1.69 eV below the conduction-band bottom its energy is below zero, so it would form until it had pushed the Fermi level back.", "Only the nearest neighbours are listed, so longer bonds may be left out. HSE06 often makes so wide a gap too narrow, by a few tenths of an eV or, in the widest, by over 2 eV, so levels may lie further from one edge or both than is given, and one just inside the true gap may be missed. The edges' error also passes into the formation energies of charged states, and of those with a shallow or localised carrier."]}, "run_times": {"this_property": ["Our DFT code, r²SCAN single point, 2 runs (8 atoms): 4 s (54 k-points) and 10 s (180 k-points) on 4 vCPUs (AMD EPYC).", "Our DFT code, r²SCAN single point with band energies, 4 runs (8 atoms, 54 k-points): from 6 s (bands at 7 k-points) to 14 s (bands at 78 k-points) on 4 vCPUs (AMD EPYC), summing to 34 s.", "Our DFT code, HSE06 single point with band energies (8 atoms, 54 k-points, bands at 3 k-points): 48 s on 16 vCPUs (AMD EPYC).", "Our DFT code, r²SCAN single point with band energies (8 atoms, 108 k-points, bands at 4 k-points): 16 s on 4 vCPUs (AMD EPYC).", "Our DFT code, r²SCAN DFPT Γ-point phonons, permittivity and Born charges with their ground state (8 atoms, 72 k-points, further k-points of its own for the field's response): 38 s on 16 vCPUs (AMD EPYC).", "pydefect, finite-size charge corrections, 7 runs: 2 to 3 s each on 4 vCPUs (AMD EPYC), summing to 17 s.", "Its runs, timed or not, include those on the perfect crystal, and any on an element, but not those behind its hull of competing phases."]}}